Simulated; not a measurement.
{"series": "Exchange of Et in PEt3 with a co-reactant, in the gas", "what_changes": "the co-reactant", "about": "These values are gathered from the members' own records, and the series may have further members that aren't given here. A pair of members is compared in the methods that have both. The methods disagree on it if two put it in opposite orders, each by more than any stated margin, and it's otherwise too close to tell if one is within that margin. Signs are counted likewise. A percentage is null where the mean size is within the margin. Agreement between methods doesn't show that they're right.", "quantities": [{"quantity": "the reaction's enthalpy at 298 K, in kJ/mol", "methods_and_checks": ["Single points, in Gaussian bases, on PBE0-D3(BJ) structures, with shared vibrational and spin–orbit terms. CCSD(T) is in a triple-zeta basis, with MP2's correction to quadruple zeta. A member may never have been made. The check that follows covers only the members that are marked as within it. On 30 measured exchange enthalpies (nearly all the mean, per ligand, of replacing all of a centre's halides, methyls or hydrides with HF or water), ωB97M-V is off by a mean of 5 kJ/mol (11%), and passes the marks that were set beforehand."], "members": [{"member": "HF, which leaves F on the centre and gives H–Et", "note": "It's within the check.", "ωB97M-V": -65.4, "PBE0-D3(BJ)": -54.2, "r²SCAN-D4": -66.7, "ωB97M(2)": -61.3, "CCSD(T)": -55.3}, {"member": "NH3, which leaves NH2 on the centre and gives H–Et", "ωB97M-V": -21.7, "PBE0-D3(BJ)": -18.0, "r²SCAN-D4": -21.1, "ωB97M(2)": -20.1, "CCSD(T)": -17.4}, {"member": "H2O, which leaves OH on the centre and gives H–Et", "ωB97M-V": -40.8, "PBE0-D3(BJ)": -33.4, "r²SCAN-D4": -42.4, "ωB97M(2)": -39.1, "CCSD(T)": -35.3}], "agreement": {"margin": 4.0, "all methods": {"on_each_member's_sign": {"agree": 3, "disagree": 0}, "on_each_pair's_order": {"agree": 3, "disagree": 0}}, "PBE0-D3(BJ) against ωB97M-V": {"on_each_member's_sign": {"agree": 3, "disagree": 0}, "on_each_pair's_order": {"agree": 3, "disagree": 0}, "mean_difference": 7.43, "mean_absolute_difference_as_percent_of_the_mean_size": 17.4, "mean_absolute_difference_in_changes_between_members_as_percent_of_their_mean_size": 17.2}, "r²SCAN-D4 against ωB97M-V": {"on_each_member's_sign": {"agree": 3, "disagree": 0}, "on_each_pair's_order": {"agree": 3, "disagree": 0}, "mean_difference": -0.767, "mean_absolute_difference_as_percent_of_the_mean_size": 2.7, "mean_absolute_difference_in_changes_between_members_as_percent_of_their_mean_size": 5.0}, "ωB97M(2) against ωB97M-V": {"on_each_member's_sign": {"agree": 3, "disagree": 0}, "on_each_pair's_order": {"agree": 3, "disagree": 0}, "mean_difference": 2.47, "mean_absolute_difference_as_percent_of_the_mean_size": 5.8, "mean_absolute_difference_in_changes_between_members_as_percent_of_their_mean_size": 5.7}, "CCSD(T) against ωB97M-V": {"on_each_member's_sign": {"agree": 3, "disagree": 0}, "on_each_pair's_order": {"agree": 3, "disagree": 0}, "mean_difference": 6.63, "mean_absolute_difference_as_percent_of_the_mean_size": 15.6, "mean_absolute_difference_in_changes_between_members_as_percent_of_their_mean_size": 13.3}}}, {"quantity": "the saddle point's enthalpy over the separate reactants at 298 K, in kJ/mol", "methods_and_checks": ["Single points, in Gaussian bases, on PBE0-D3(BJ) structures, with shared vibrational and spin–orbit terms. CCSD(T) is in a triple-zeta basis, with MP2's correction to quadruple zeta. A member may never have been made. The check that follows covers only the members that are marked as within it. A check on 9 measured activation energies (of β-hydride elimination from alkyls of B, Al and Ga, and of the decay of SiH4, Si2H6 and GeH4) missed its marks, as only 5 gave a saddle in PBE0. With ωB97M-V added for such saddles, 9 of the same cases give one, and ωB97M-V is off by a mean of 10 kJ/mol (6.3%), and most on Si2H6, whose saddle lies under its products. Its changes between like molecules are 83% off, and too few are clear for a verdict. Any complex of the two reactants isn't calculated here. Where a Lewis acid meets a base such as NH3 or H2O, the barrier from their complex can be higher by 100 kJ/mol or more."], "members": [{"member": "HF, which leaves F on the centre and gives H–Et", "ωB97M-V": 240.5, "PBE0-D3(BJ)": 238.2, "r²SCAN-D4": 220.7, "ωB97M(2)": 248.3, "CCSD(T)": 257.8}, {"member": "NH3, which leaves NH2 on the centre and gives H–Et", "ωB97M-V": 285.9, "PBE0-D3(BJ)": 274.8, "r²SCAN-D4": 271.7, "ωB97M(2)": 291.6, "CCSD(T)": 291.3}, {"member": "H2O, which leaves OH on the centre and gives H–Et", "ωB97M-V": 303.7, "PBE0-D3(BJ)": 294.4, "r²SCAN-D4": 278.8, "ωB97M(2)": 309.2, "CCSD(T)": 312.6}], "agreement": {"margin": 4.0, "all methods": {"on_each_member's_sign": {"agree": 3, "disagree": 0}, "on_each_pair's_order": {"agree": 3, "disagree": 0}}, "PBE0-D3(BJ) against ωB97M-V": {"on_each_member's_sign": {"agree": 3, "disagree": 0}, "on_each_pair's_order": {"agree": 3, "disagree": 0}, "mean_difference": -7.57, "mean_absolute_difference_as_percent_of_the_mean_size": 2.7, "mean_absolute_difference_in_changes_between_members_as_percent_of_their_mean_size": 13.9}, "r²SCAN-D4 against ωB97M-V": {"on_each_member's_sign": {"agree": 3, "disagree": 0}, "on_each_pair's_order": {"agree": 3, "disagree": 0}, "mean_difference": -19.6, "mean_absolute_difference_as_percent_of_the_mean_size": 7.1, "mean_absolute_difference_in_changes_between_members_as_percent_of_their_mean_size": 16.9}, "ωB97M(2) against ωB97M-V": {"on_each_member's_sign": {"agree": 3, "disagree": 0}, "on_each_pair's_order": {"agree": 3, "disagree": 0}, "mean_difference": 6.33, "mean_absolute_difference_as_percent_of_the_mean_size": 2.3, "mean_absolute_difference_in_changes_between_members_as_percent_of_their_mean_size": 3.6}, "CCSD(T) against ωB97M-V": {"on_each_member's_sign": {"agree": 3, "disagree": 0}, "on_each_pair's_order": {"agree": 3, "disagree": 0}, "mean_difference": 10.5, "mean_absolute_difference_as_percent_of_the_mean_size": 3.8, "mean_absolute_difference_in_changes_between_members_as_percent_of_their_mean_size": 18.8}}}]}